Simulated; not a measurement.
{"step": "Ru(cymene)(tmm)* → Ru(cyclo[C(C(CH3)2)CHCHC(CH3)CHCH])(tmm)* + H*", "covered_by": "O*, 12 in the cell, or 7.5 a nm²", "abbreviations": {"tmm": "trimethylenemethane, C4H6", "cymene": "p-cymene, C10H14"}, "face": "Ru(0001)", "about": "Part of a network of reactions for the thermal atomic layer deposition of Ru on itself. The slab was cut from the crystal at rev-vdW-DF2's lattice (a = 2.711, c = 4.276 Å), and is 6.4 Å thick, with its lowest 50% of atoms held. In rev-vdW-DF2's tests of this slab with Cl, CO and an adatom, a finer k-mesh than the energies' moved an energy of adsorption by up to 0.01 eV (0.5%), a wider cell (where the site was the same) by 0.01 eV (0.6%), and more held layers by 0.07 eV (3.3%), where the percentages are of those energies' mean size.", "method": "Plane-wave PAW DFT in our DFT code. rev-vdW-DF2 made the structures and vibrations, from starts that learned potentials proposed, and r²SCAN+rVV10, optB88-vdW and RPBE are single points on those structures. optB88-vdW is close kin to rev-vdW-DF2, so their agreement shows little. RPBE has no dispersion, so it binds large fragments too weakly, to the slab and to each other. A star marks what is adsorbed. Energies are electronic, with no zero-point energy unless they say so. PET-MAD ran with D3 dispersion. The slab is Ru100, with its lowest 50 atoms held, in a cell of 1.59 nm² by 27.5 Å, with a dipole correction. Its k-mesh is 2×2 shifted for structures and 3×3 shifted for energies, which are extrapolated from a Gaussian smearing of 0.2 eV. Each energy had a search for lower electronic states. rev-vdW-DF2's also tested for a magnet, and the other methods have spin only where it found one. In a bond or a structure the slab's atoms are marked (s) and the layer's (l), and z is from the slab's highest atom under the layer alone. Atoms count as bonded within 1.22 times the sum of their covalent radii plus 0.1 Å, and hollows of different stacking aren't told apart. Wavenumbers are with the slab held still, so by the reduced mass the stretch of a bond to one of its atoms is too low, by up to about half where that atom is much the lighter. The layer is held still too, so the stretch of a heavy atom's bond to one of its light atoms can be several times too low. The layer's copies are spectators, and whatever the equation names is added to them. Every structure has that same count, which stay whole on the slab but are arranged anew, and its energy is taken against the layer alone, as its own search arranged it, which needn't be the lowest way. What is added can squeeze the spectators into the rest of a small cell, which can cost more than on a wide face at this coverage. Only a metal atom that is added, bare or in a complex, may bond to spectators, and not if one of its ligands is their like. Any other bond to one counts as another species, and so as another step. Whether such a layer would form, or last at a process's temperature, isn't tested here. Each reactant and product is at its lowest found, in a cell of its own with the whole layer. But Ru(cymene)(tmm)* was sought by landing the free molecule, so a lower form may lie behind a barrier. A path may pass through such a form, and the values still count from the given one.", "the_layer_alone_in_rev-vdW-DF2": {"copies_by_their_bonds": {"O to 3 Ru": 12}}, "search": "The learned potential PET-MAD began 18 scans and 40 guesses with the bonds half made, tried tops in 64 further arrangements of the spectators, and refined the lowest. DFT tried 3 of its lowest paths, and a lower one may exist. Moves between sites, of the spectators too, are taken to be faster than the step.", "known_errors": ["Against 15 barriers of small molecules on Ru, Rh, Ir and NiAl, derived from measurements (three are those of functionals that match molecular beams, one of them RPBE), the mean absolute error was 0.41 eV (46% of the mean size) in rev-vdW-DF2, 0.50 (55%) in r²SCAN+rVV10, 0.35 (39%) in optB88-vdW and 0.16 (18%) in RPBE. On average rev-vdW-DF2 put the 7 from the gas 0.56 eV (77%) too low, the 5 splittings on the surface 0.29 eV (31%) too low and the 3 recombinations 0.28 eV (22%) too high. In rev-vdW-DF2, 29 differences between them of over 0.2 eV (0.87 on average) were 58% off, and 86% had the right sign. So rev-vdW-DF2 missed our pass mark (0.2 eV and 25%, with differences under 50% off and 85% right in sign). RPBE met it. Trends between faces are barely tested. No measured case had a halogen, a precursor or a large ligand, or was on Mo or a silicide.", "In all 26 whole reactions that were checked against tabulated enthalpies (of metal halides, carbonyls and RuO₄), all four methods put the way from the gaseous precursor to the film too far uphill, by a mean 1.6 to 1.9 eV a molecule (47% to 57% of the mean size). Their spread doesn't show this error, and how it's shared among the steps is unknown.", "That check is of clean faces. Among spectators only two values were checked, water's binding among O on Ru and CO's barrier to burning among O on Rh (with 0.44 of a layer, against the measured 0.5), and the mean absolute error was 0.18 eV (20% of the mean size) in rev-vdW-DF2, 0.33 (37%) in r²SCAN+rVV10, 0.18 (21%) in optB88-vdW and 0.27 (30%) in RPBE. These are too few for a pass.", "A lower arrangement may exist. A fragment that is no step's reactant has seldom had such a start.", "Of 161 random states and tops on covered faces, a search twice as long from another seed found one lower by over 0.1 eV for 29 (18%), by 1.12 eV at most, and only a higher one for 25. It found one for 1 of the 2 that had none.", "In 14 random cases with no spin in the narrower cells, VASP's r²SCAN+rVV10 gave the saddles' heights over their two ends within 0.008 eV of this program's on average (1.0% of their mean size), and 0.04 eV at worst."], "outcome": "The top is a saddle that was converged on DFT's forces, with a negative curvature along its mode. DFT relaxations from its two sides gave the structures before and after it. Those could stop at 0.05 eV/Å, so either may be a shelf and no true minimum.", "top_above_the_reactants_eV": {"covered": {"rev-vdW-DF2": 1.25, "r²SCAN+rVV10": 1.19, "optB88-vdW": 1.44, "RPBE": 2.44, "range": "1.25 eV, 79% of their mean size (0.25 eV without RPBE)"}, "clean": {"rev-vdW-DF2": 0.2, "r²SCAN+rVV10": 0.18, "optB88-vdW": 0.29, "RPBE": 0.38}}, "top_above_the_free_molecule_eV": {"covered": {"rev-vdW-DF2": -0.33, "r²SCAN+rVV10": -0.73, "optB88-vdW": -0.29, "RPBE": 2.83, "range": "3.56 eV, 341% of their mean size (0.44 eV without RPBE)", "signs": "differ, but only by RPBE's"}, "clean": {"rev-vdW-DF2": -1.6, "r²SCAN+rVV10": -2.1, "optB88-vdW": -1.45, "RPBE": 1.41}}, "rise_of_the_top_from_the_clean_face_eV": {"rev-vdW-DF2": 1.27, "r²SCAN+rVV10": 1.37, "optB88-vdW": 1.16, "RPBE": 1.42, "range": "0.26 eV, 20% of their mean size (0.21 eV without RPBE)", "signs": "agree"}, "rates": {"about": "By transition-state theory, at kT/h over the highest in free energy of the top and the two sides, with no tunnelling, diffusion or count of equivalent paths. Where two fragments meet, a constant is per site, and is to be multiplied by both coverages. The adsorbate's atoms vibrate harmonically on a rigid slab, with imaginary modes and those under 50 cm⁻¹ raised to that, which understates the entropy of what is loosely bound. They leave out the layer's own vibrations and the entropy of its arrangements. The products apart have no energy here, so no rise to them is counted.", "°C": [200, 300, 400], "forward": {"rev-vdW-DF2_zero_point_change_to_the_top_eV": -0.22, "rev-vdW-DF2_prefactor_over_the_top_at_300_°C_per_s": "1.4e+12", "log10_rate_constant_per_s": {"rev-vdW-DF2": [1.1, 3.1, 4.5], "r²SCAN+rVV10": [1.7, 3.6, 4.9], "optB88-vdW": [-1.0, 1.4, 3.1], "RPBE": [-11.6, -7.4, -4.4], "range": [13.3, 11.0, 9.3], "range_without_RPBE": [2.7, 2.2, 1.8]}}, "from_the_gas": {"about": "Of an ideal gas that is trapped at every collision, and then either leaves or takes this step, on 15 sites a nm². It assumes a free way to where the path begins, which may be a ready hole in the layer, so the real chance may be orders of magnitude lower.", "collisions_per_site_and_s_at_10_Pa": [4700.0, 4300.0, 4000.0], "log10_chance_per_collision_if_the_way_in_is_free": {"rev-vdW-DF2": [-0.9, -1.7, -2.2], "r²SCAN+rVV10": [0.0, 0.0, -0.1], "optB88-vdW": [-1.3, -2.0, -2.5], "RPBE": [-34.5, -29.4, -25.8], "range": [34.5, 29.4, 25.7], "range_without_RPBE": [1.3, 2.0, 2.4]}}}, "in_rev-vdW-DF2": {"apart": {"Ru(cymene)(tmm)*": "C to 1 Ru (×2)"}, "along_the_path": {"before": {"eV_against_the_top_on_the_structures_mesh": -0.8, "parting_C22–H23_Å": 1.14, "bonded": "H to 1 Ru; C to 1 Ru (×2)"}, "top": {"eV_against_the_top_on_the_structures_mesh": 0.0, "parting_C22–H23_Å": 1.82, "bonded": "C to 1 Ru (×4); H to 2 Ru"}, "after": {"eV_against_the_top_on_the_structures_mesh": -0.31, "parting_C22–H23_Å": 2.59, "bonded": "C to 1 Ru (×5); H to 3 Ru"}}, "at_the_top": {"bonds_to_the_slab_Å": {"C17–Ru(s)": [2.31], "C19–Ru(s)": [2.52], "C21–Ru(s)": [2.43], "H23–Ru(s)": [1.84, 1.91], "C34–Ru(s)": [2.35]}, "own_bonds_Å": {"Ru1–C2": 2.16, "Ru1–C5": 2.03, "C2–C5": 1.44, "Ru1–C6": 2.17, "C5–C6": 1.44, "Ru1–C9": 2.17, "C5–C9": 1.44, "Ru1–C16": 2.15, "C12–C16": 1.49, "Ru1–C17": 2.33, "C16–C17": 1.45, "Ru1–C19": 2.32, "C17–C19": 1.45, "Ru1–C21": 2.29, "C19–C21": 1.47, "C21–C22": 1.44, "C22–C24": 1.5, "C22–C28": 1.5, "Ru1–C32": 2.27, "C21–C32": 1.47, "Ru1–C34": 2.31, "C16–C34": 1.45, "C32–C34": 1.45}, "bader_charge_e": 0.2, "bader_charges_e": {"Ru1": 0.68, "C2": -0.13, "C5": -0.06, "C6": -0.12, "C9": -0.14, "C12": 0.01, "C16": -0.08, "C17": -0.17, "C19": -0.15, "C21": -0.15, "C22": 0.0, "C24": 0.03, "C28": 0.01, "C32": -0.14, "C34": -0.17}, "work_function_eV": {"the_layer_alone": 6.06, "with_it": 4.39}, "wavenumbers_cm-1": "325i 41 44 69 78 80 88 98 153 165 169 183 190 207 217 222 243 261 267 332 356 365 370 382 396 411 417 438 443 451 453 508 576 578 630 739 744 750 755 769 812 828 835 858 879 887 892 894 902 915 916 932 943 952 971 978 980 1008 1014 1044 1050 1099 1119 1175 1179 1240 1269 1295 1297 1329 1330 1333 1347 1361 1380 1395 1396 1399 1406 1424 1432 1440 1442 1444 1455 1465 2570 2903 2915 2981 2989 3005 3030 3032 3036 3043 3049 3056 3071 3075 3115 3117 3118 3119 3122", "to_the_nearest_spectators_Å": ["H31–O(l) 2.25", "H18–O(l) 2.32", "H35–O(l) 2.36"], "structure_Å": "Ru1 0.00 0.00 4.06; C2 1.10 0.77 5.75; H3 1.10 1.86 5.83; H4 2.06 0.28 5.91; C5 -0.11 0.05 6.08; C6 -1.30 0.72 5.64; H7 -2.26 0.19 5.69; H8 -1.35 1.81 5.70; C9 -0.08 -1.35 5.75; H10 -1.01 -1.93 5.82; H11 0.84 -1.91 5.91; C12 -2.51 1.52 2.73; H13 -3.05 1.84 1.79; H14 -3.25 0.90 3.26; H15 -2.32 2.46 3.26; C16 -1.25 0.76 2.48; C17 -1.29 -0.67 2.24; H18 -2.21 -1.21 2.48; C19 -0.05 -1.42 2.22; H20 -0.11 -2.49 2.42; C21 1.26 -0.76 2.31; C22 2.45 -1.48 2.70; H23 3.24 -1.81 1.09; C24 3.63 -0.75 3.27; H25 4.54 -1.35 3.15; H26 3.45 -0.64 4.36; H27 3.82 0.24 2.85; C28 2.36 -2.92 3.13; H29 2.07 -2.94 4.20; H30 3.34 -3.40 3.05; H31 1.63 -3.53 2.58; C32 1.24 0.71 2.29; H33 2.16 1.27 2.48; C34 0.00 1.47 2.27; H35 0.05 2.53 2.51; Ru(s) -1.04 -0.93 -0.05; Ru(s) 1.66 -0.92 -0.09; Ru(s) 4.33 -0.96 -0.11; Ru(s) 3.03 -3.25 -0.15; Ru(s) 0.32 1.43 -0.06; O(l) 0.32 -4.74 1.22; O(l) -3.73 -2.44 1.23; O(l) 0.28 4.50 1.23"}}, "notes": ["In RPBE the reactant lies above the free molecule at this structure, so barriers and rates from that state mean little there."], "doubts": ["The barrier to getting through the layer from the gas has no estimate here, and may be what limits this step."], "run_times": ["a search for a fragment's layers with the learned potential PET-MAD (137 atoms): 3,325 s on 16 vCPUs (AMD EPYC).", "anneals by molecular dynamics, and relaxations with a learned potential, and not DFT (112 atoms): 113 s on one shared H100.", "relaxations with a learned potential, and not DFT (112 atoms): 1 s on one shared H100.", "rev-vdW-DF2 relaxation of a slab in our DFT code, 4 runs (112 atoms): 83 to 99 s each on 16 vCPUs (AMD EPYC).", "rev-vdW-DF2 single point on a slab in our DFT code, with a search for lower electronic states, 4 runs (112 to 147 atoms): 66 to 809 s each on 16 vCPUs (AMD EPYC).", "a search for a fragment's poses with the learned potential PET-MAD (135 atoms): 1,266 s on 16 vCPUs (AMD EPYC).", "a search for a step's saddles with the learned potential PET-MAD, 2 runs (135 to 147 atoms): 1,115 to 5,358 s each on 16 vCPUs (AMD EPYC, Intel Xeon).", "a search for a fragment's poses among spectators with the learned potential PET-MAD (147 atoms): 687 s on 16 vCPUs (AMD EPYC).", "rev-vdW-DF2 search for a saddle and its ends in our DFT code, with the learned potential PET-MAD choosing the steps (147 atoms): 7,315 s on 16 vCPUs (Intel Xeon).", "r²SCAN+rVV10 single point on a slab in our DFT code, with a search for lower electronic states, 2 runs (112 to 147 atoms): 411 to 443 s each on 16 vCPUs (AMD EPYC).", "optB88-vdW single point on a slab in our DFT code, with a search for lower electronic states, 2 runs (112 to 147 atoms): 93 to 177 s each on 16 vCPUs (AMD EPYC).", "RPBE single point on a slab in our DFT code, with a search for lower electronic states, 2 runs (112 to 147 atoms): 111 to 191 s each on 16 vCPUs (AMD EPYC).", "rev-vdW-DF2 force constants of an adsorbate by finite differences in our DFT code, 6 runs (147 atoms): 1,169 to 6,831 s each on 16 vCPUs (AMD EPYC, Intel Xeon)."]}